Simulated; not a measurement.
{"formula": "NbAsPCl13", "space_group": "Cmc2_1", "property": "Bader charges", "method": {"name": "r²SCAN+rVV10, with Bader's analysis of the density", "program": "our DFT code", "known_error": "In our tests on over 100 crystals, our DFT code's and VASP's mean charges of an element differed by 0.01 e in the median, and by about 0.3 e at most, in perchlorates, where our DFT code's match a calculation with all the electrons."}, "notes": ["Sites are numbered by element in the order of the structure's list, and are given only where an element's atoms differ by 0.05 e or more.", "A Bader charge is not an oxidation state: in a salt it's usually smaller, and in an alloy it also counts how the atoms share the space.", "Our own script averages the atoms' charges, and gives any maximum of the density on a bond between two like atoms of a non-metal or metalloid to those atoms.", "The remaining notes are on the crystal's structure and ground state.", "In a crystal of molecules, the gap in r²SCAN+rVV10 was typically 35 to 45% narrower than by G₀W₀ in our tests."], "values": {"mean_charges_e": {"Nb": 2.47, "As": 1.38, "P": 2.98, "Cl": -0.53}, "charges_of_unlike_sites_e": {"Cl1": -0.56, "Cl2": -0.53, "Cl3": -0.53, "Cl4": -0.54, "Cl5": -0.47, "Cl6": -0.53, "Cl7": -0.46, "Cl8": -0.54, "Cl9": -0.57}, "mean_basin_volumes_Å3": {"Nb": 10.7, "As": 18.2, "P": 5.8, "Cl": 30.8}}, "structure": {"cell": {"a": 9.906, "b": 15.733, "c": 11.374}, "sites": [["Nb", "4a", 0, 0.2117, 0], ["As", "4a", 0, 0.4559, 0.1475], ["P", "4a", 0, 0.1336, 0.4655], ["Cl", "4a", 0, 0.0915, 0.1251], ["Cl", "4a", 0, 0.1323, 0.6366], ["Cl", "4a", 0, 0.251, 0.4118], ["Cl", "4a", 0, 0.3334, 0.88], ["Cl", "4a", 0, 0.4443, 0.3411], ["Cl", "8b", 0.1606, 0.0761, 0.4067], ["Cl", "8b", 0.1679, 0.454, 0.6328], ["Cl", "8b", 0.1693, 0.1492, 0.8842], ["Cl", "8b", 0.1695, 0.2749, 0.1213]], "relaxed_in": "r²SCAN+rVV10", "starting_structure": "a measured one from the Crystallography Open Database"}, "ground_state": {"method": "r²SCAN+rVV10", "program": "our DFT code", "energy_above_hull_meV_per_atom": 6, "magnetic_order": "none"}, "notes_on_the_results": {"notes": ["The remaining notes are on the crystal's structure and ground state.", "Its volume ends 8% smaller than in the measured structure from which it began. The calculation leaves out thermal and zero-point expansion."]}, "run_times": {"this_property": ["Our DFT code, r²SCAN+rVV10 single point with Bader charges (32 atoms, 48 k-points): 21 s on 16 vCPUs (AMD EPYC)."]}}